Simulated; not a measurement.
{"formula": "CsCr2TiO8", "space_group": "C2/m", "property": "band gap", "method": {"name": "HSE06, without phonons or spin–orbit coupling", "program": "The DFT code, with its own PAW data", "known_error": "In our tests on 44 magnetic insulators of 3d metals, HSE06 missed the measured gap, mostly an edge of absorption, by 0.7 eV on average, and was usually too wide."}, "notes": ["HSE06 can hold up moments and open a false gap in a compound that is really a metal, as many with one d electron or a mixed valence are.", "The remaining notes are on the crystal's structure and ground state.", "r²SCAN+U can choose the wrong magnetic order, or give one to a crystal that really has none."], "caution": "The crystal's structure or ground state is in some doubt; see the notes after the results.", "structure": {"cell": {"a": 9.035, "b": 5.504, "c": 8.447, "beta": 94.37}, "sites": [["Cs", "2a", 0, 0, 0], ["Cr", "4i", 0.3635, 0, 0.6945], ["Ti", "2c", 0, 0, 0.5], ["O", "4i", 0.2082, 0, 0.5748], ["O", "4i", 0.3262, 0, 0.8769], ["O", "8j", 0.0387, 0.2488, 0.3423]], "relaxed_in": "r²SCAN+U (U = 1 eV on Cr and 1.4 eV on Ti)", "starting_structure": "a calculated one from the Alexandria database"}, "values": {"band_gap_eV": 0.2, "gap_type": null, "least_direct_gap_eV": null, "sizes_of_the_largest_moments_within_atomic_spheres_μB": {"Cr": 0.69, "Ti": 0.12}}, "ground_state": {"method": "r²SCAN+U", "program": "dft", "energy_above_hull_meV_per_atom": 55, "band_gap_eV": 0.0, "magnetic_order": "ferromagnetic", "kind_of_order_is_decided_in_this_method": false}, "notes_on_the_results": {"notes": ["By itself the majority spin has a gap of 0.20 eV, and the minority spin one of 2.79.", "The band edges were sought over the whole zone, but the least direct gap wasn't.", "HSE06's state is the lowest that the DFT code found in a search among other orbitals, spin states and valences, in the ground state's cell and magnetic order.", "It lies 2.8 meV per atom below the state that HSE06 reaches without a search, which over the whole zone has no gap, or one under 0.05 eV.", "That search began from the moments of a lower state that a first one had met.", "Atoms of Cr whose moments are alike in size in r²SCAN+U, at about 0.39 μB, have from 0.16 to 0.69 μB in it.", "Its electrons have less symmetry than the structure, which wasn't relaxed in that state.", "A distortion would probably widen the gap.", "The search can miss a lower state, and doesn't try orders of the charges or orbitals that need a larger cell.", "The gap is from a k-mesh of 75 points, and changes by under 1% on one of 196.", "The remaining notes are on the crystal's structure and ground state.", "The magnetic order is undecided, since the lowest states are too close to rank with confidence.", "The ground state's Fermi level lies about 0.5 eV above a gap of about 1.7 eV, with 1 electron between them for every 12 atoms.", "The crystal comes out as a metal with its U, which suits insulators: a U favours moments, and an order of charges or orbitals that would open a gap can be missed."]}, "run_times": {"this_property": ["HSE06 single point (12 atoms, 75 k-points, spin-polarised): 84 s on 16 vCPUs (Intel Xeon).", "HSE06 first search for a lower state of the electrons (12 atoms, 75 k-points, spin-polarised): 11 min on 16 vCPUs (Intel Xeon).", "HSE06 single point from a lower state's moments (12 atoms, 75 k-points, spin-polarised): 2.7 min on 16 vCPUs (Intel Xeon).", "HSE06 search for a lower state of the electrons (12 atoms, 75 k-points, spin-polarised): 7.6 min on 16 vCPUs (Intel Xeon).", "HSE06 single point with a search for the band edges (12 atoms, 75 k-points, spin-polarised): 50 s on 16 vCPUs (Intel Xeon).", "HSE06 single point with a search for the band edges, on a denser k-mesh (12 atoms, 196 k-points, spin-polarised): 1.9 min on 16 vCPUs (Intel Xeon).", "HSE06 single point, repeated for the band edges of the state without a search (12 atoms, 75 k-points, spin-polarised): 55 s on 16 vCPUs (Intel Xeon).", "HSE06 single point for the band edges of the state without a search (12 atoms, 75 k-points, spin-polarised): 41 s on 16 vCPUs (Intel Xeon).", "Together these used 7.2 vCPU-hours."]}}